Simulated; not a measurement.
{"formula": "NbCo3Al2", "space_group": "P4/mmm", "property": "magnetic ground state among collinear orders", "method": {"name": "r²SCAN", "program": "dft", "known_error": "On metals of V to Ni other than oxides and halides in our tests, it told rightly whether a magnet has a net moment or is an antiferromagnet in 82 of 96, made strong magnets' net moments 14% too large on average, and gave moments to 13 of 22 that have no magnetic order. Its competing phases and elements may have used any of our builds. Put on one zero, their energies agreed within 0.13 meV per atom in nine of ten, but about one magnetic run in fifty ended in another state."}, "notes": ["The moments are spins alone, and a site's is that within a sphere whose radius is about 0.4 of its atom's shortest bond.", "A label such as Co1 counts that element's sites, in the structure's order.", "r²SCAN puts the magnetic metals Cr, Fe and Co too low in energy beside many of their compounds, so one that has been made can seem unstable, most of all where that element is among its competing phases.", "Plain r²SCAN's moments in the antiferromagnetic metals that we tested were about right where the measured ones are large, but 1 to 2 μB too high where those are about 2 μB or less. Plain r²SCAN also gives moments, small or large, to many metals that have no magnetic order."], "caution": "Some of these results are doubtful; see the notes after them.", "values": {"magnetic_order": "antiferromagnetic", "kind_of_order_is_decided_in_this_method": true, "net_moment_μB_per_formula_unit": 0.0, "site_moments_μB": {"Co1": [0.56, -0.56], "Co2": [1.24, -1.24]}, "list_of_orders": [{"order": "the ground state's order (spins opposed in all of the Co1–Co1 pairs at 2.83 Å and all of the Co2–Co2 pairs at 3.53 Å)", "energy_meV_per_magnetic_atom": -78}, {"order": "spins opposed in all of the Co1–Co1 pairs at 2.83 Å and none of the Co2–Co2 pairs at 3.53 Å", "energy_meV_per_magnetic_atom": -47}, {"order": "spins opposed in half of the Co1–Co1 pairs at 2.83 Å and all of the Co2–Co2 pairs at 3.53 Å", "energy_meV_per_magnetic_atom": -45}, {"order": "parallel spins (0.9 μB on only 2/3 of the Co)", "energy_meV_per_magnetic_atom": 0}]}, "structure": {"cell": {"a": 2.83, "c": 9.349}, "sites": [["Nb", "1a", 0, 0, 0], ["Co", "1d", 0.5, 0.5, 0.5], ["Co", "2h", 0.5, 0.5, 0.1887], ["Al", "2g", 0, 0, 0.3455]], "relaxed_in": "r²SCAN", "starting_structure": "a calculated one from the Alexandria database"}, "ground_state": {"method": "r²SCAN", "program": "dft", "energy_above_hull_meV_per_atom": 101}, "notes_on_the_results": {"notes": ["By their coarse meshes of k-points, the list's energies can be several meV off.", "Spins are opposed in all of the Co1–Co1 pairs at 2.83 Å and in all of the Co2–Co2 pairs at 2.83 Å.", "This is the lowest state found from 21 collinear starts. The list's distances and energies, per Co, are from rougher runs with fewer k-points, on one structure close to the final one. With the two compared states relaxed and with the full k-points, this state lies 46 meV per Co below parallel spins. The list leaves out further states, from +7.0 up.", "Parallel spins gain 18.5 meV per Co over the state without moments, to which they first led, when they are relaxed from the opposed order's symmetrised structure and larger moments. That shifts atoms by up to 0.10 Å, and the gain includes any tilts or other moves that come with it. The comparison of the orders is with that state."]}}